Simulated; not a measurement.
{"formula": "RbIrCdH6", "space_group": "P312", "property": "refractive index and optical absorption", "method": {"name": "r²SCAN by independent particles, moved to HSE06's gap, without excitons, local fields, phonons or spin–orbit coupling", "program": "dft", "known_error": "In our tests on 54 crystals with direct gaps over 1.2 eV, it missed the refractive index measured below the gap by 3% on average, while Abbe numbers were about a quarter too high, and absorption near the edge was often only half the measured."}, "notes": ["If p, d or f levels of Ir form a band edge, spin–orbit coupling mixes them, which can brighten a weak or forbidden transition, though not one that parity forbids, and can shrink the spread between polarisations.", "If this gap lies between the filled and the empty d levels of Ir, excitations within that shell can absorb light far below it.", "The onsets share the error of HSE06's gap. In our tests on nine compounds of Pd, Pt or Ir without moments, none an oxide, fluoride or chloride, HSE06 missed the measured gap by 0.3 eV on average, either way.", "Coordinates of k are in the reciprocal axes of the conventional cell.", "The remaining notes are on the crystal's structure and ground state.", "The gap in r²SCAN is typically 20 to 30% too narrow, by our tests.", "With spin–orbit coupling a gap in r²SCAN is usually too narrow, so it needn't be nearer the real one than the gap without."], "caution": "Some of these results are doubtful; see the notes after them.", "structure": {"cell": {"a": 4.903, "c": 6.117}, "sites": [["Rb", "1a", 0, 0, 0], ["Ir", "1d", "1/3", "2/3", 0.5], ["Cd", "1f", "2/3", "1/3", 0.5], ["H", "6l", 0.0802, 0.3897, 0.3319]], "relaxed_in": "r²SCAN", "starting_structure": "a calculated one from the Alexandria database"}, "values": {"refractive_index_at_long_wavelengths": 1.91, "electronic_permittivity": 3.63, "refractive_index_at_589_nm": 1.96, "refractive_index_at_589_nm_by_polarisation": {"across c": 2.01, "along c": 1.84}, "birefringence_at_long_wavelengths": 0.141, "birefringence_at_589_nm": 0.165, "abbe_number": 26, "onset_of_direct_absorption_at_1_per_μm_eV": 4.29, "onset_above_band_gap_eV": 0.43, "onset_of_direct_absorption_at_10_per_μm_eV": 4.9, "direct_absorption_at_589_nm_per_μm": 0, "efficiency_of_an_ideal_solar_cell_0.5_μm_thick_by_direct_absorption_percent": 0.0}, "ground_state": {"method": "r²SCAN", "program": "dft", "energy_above_hull_meV_per_atom": 0, "magnetic_order": "none"}, "notes_on_the_results": {"notes": ["Every transition is moved up by 0.94 eV, which makes the least direct gap 4.28 eV, as in HSE06. The band gap in HSE06 is 3.86 eV, and without phonons nothing is absorbed between the two.", "The transition across r²SCAN's least direct gap, at a point near k = (0.33, 0.33, 0.42), is weak: its Kane energy 2|p|²/m is 0.54 eV, as a mean over polarisations (0.80 across c and 0.00 along c). The first transition at that point whose mean Kane energy is 1 eV or more lies 1.06 eV higher.", "Some polarisation reaches 1 per μm at 4.28 eV, and at 4.87 eV all of them do, a spread of 0.59 eV. By axis, it is first reached at 4.28 eV across c and 4.87 eV along c.", "Up to 11 eV, the mean ε₂, smoothed by 0.1 eV, has peaks of 2.4 at 5.6 eV, 5.9 at 6.3 eV, 6.8 at 7.4 eV and 4.4 at 9.0 eV.", "Spin–orbit coupling, which is left out, narrows the least direct gap by 0.39 eV, and may move the onsets by as much."]}, "run_times": {"this_property": ["HSE06 single point with band energies (9 atoms, 48 k-points, bands at 5 k-points): 8 s on 16 vCPUs (AMD EPYC).", "r²SCAN single point with independent-particle optics (9 atoms, 150 k-points, 75-point k-mesh for the optics, 59 bands, k·p interpolation between the k-points): 31 s on 4 vCPUs (Intel Xeon).", "r²SCAN single point with independent-particle optics (9 atoms, 150 k-points, 1 k-point for the optics, 20 empty bands): 16 s on 4 vCPUs (Intel Xeon).", "Together these used 5.3 vCPU-minutes."]}}